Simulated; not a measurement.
{"formula": "K2Cu5(OH)4Cl8·2H2O", "space_group": "Pc", "property": "orbital make-up of the electronic states", "method": {"name": "r²SCAN+U (U = 3 eV on Cu), with Löwdin's projections of the states", "program": "our DFT code", "known_error": "In our tests on eleven compounds of Cr to Ni, VASP's U, which acts on other orbitals than our DFT code's, gave the d states 1 to 9 points more of the valence edge, in one made the lowest empty state another band's, and moved the d states' centre up by up to 0.4 eV and the anion's p down by up to 0.6 in the five where those were compared, while another choice of orbitals often changes a share by 10 to 60% of itself."}, "notes": ["Our DFT code projects the states on free atoms' orbitals, made orthogonal by Löwdin's method, and our own script averages over energy, so counts and shares are approximate.", "A shell's centre is the mean energy of the middle 80% of its filled states, over all its element's atoms, and its marks are the means around their 10% and 90% points. Its count includes its share of the bonds, so a formally empty shell has one too.", "What a shell has below the lowest energy that is counted, as in the 2s bands of N, O and F, is left out, so its count can be short.", "Energies are from the valence-band top, and states are counted down to −12 eV, or −17 for K 3p. A shell may have gaps between its marks, so its centre is a mean and needn't be a level. Weight in a distant band can pull a mark far out, and the centre too.", "The U lowers the filled states of the shell that it acts on and raises the empty ones, so these figures depend on its size.", "The shares of the highest filled and the lowest empty state are means over any states that are degenerate with them. Those within 0.3 eV can differ, since a flatter band nearby can outweigh that state.", "The rest of the states lies in shells that aren't named, such as most elements' outer s, or in no orbital, as between the atoms. Most metals' empty p shells aren't projected on, so their neighbours' counts and shares take in part of that weight.", "The remaining notes are on the crystal's structure and ground state.", "In our tests on five chlorides and bromides, the gap in r²SCAN with a U was up to 1.5 eV too narrow.", "r²SCAN+U can choose the wrong magnetic order, or give one to a crystal that really has none."], "caution": "The crystal's structure or ground state is in some doubt; see the notes after the results.", "values": {"filled_shells": {"K 3p": {"electrons_per_atom": 6.0, "centre_eV": -11.35, "lower_mark_eV": -11.4, "upper_mark_eV": -11.3}, "Cu 3d": {"electrons_per_atom": 9.2, "centre_eV": -3.45, "lower_mark_eV": -5.3, "upper_mark_eV": -1.6}, "O 2p": {"electrons_per_atom": 5.1, "centre_eV": -4.12, "lower_mark_eV": -7.3, "upper_mark_eV": -1.1}, "H 1s": {"electrons_per_atom": 0.3, "centre_eV": -6.52, "lower_mark_eV": -7.8, "upper_mark_eV": -3.2}, "Cl 3p": {"electrons_per_atom": 5.6, "centre_eV": -1.54, "lower_mark_eV": -3.5, "upper_mark_eV": -0.4}}, "shares_within_0.3_eV_of_the_valence_band_top_percent": {"Cl 3p": 68, "Cu 3d": 16, "O 2p": 14, "the rest": 1}, "shares_within_0.3_eV_of_the_conduction_band_bottom_percent": {"Cu 3d": 64, "Cl 3p": 18, "O 2p": 13, "the rest": 4}, "shares_of_the_highest_filled_state_percent": {"Cl 3p": 65, "O 2p": 19, "Cu 3d": 14, "the rest": 2}, "shares_of_the_lowest_empty_state_percent": {"Cu 3d": 66, "Cl 3p": 16, "O 2p": 12, "the rest": 6}, "other_spins_edge_below_the_valence_band_top_eV": 0.08, "other_spins_edge_above_the_conduction_band_bottom_eV": 0.22, "top_and_bottom_have_opposite_spins": true}, "structure": {"cell": {"a": 11.639, "b": 6.524, "c": 11.753, "beta": 91.4}, "sites": [["K", "2a", 0, 0.1392, 0], ["K", "2a", 0.1636, 0.3547, 0.6341], ["Cu", "2a", 0.3692, 0.2417, 0.0105], ["Cu", "2a", 0.5731, 0.0918, 0.5526], ["Cu", "2a", 0.5859, 0.2533, 0.8129], ["Cu", "2a", 0.5983, 0.4082, 0.073], ["Cu", "2a", 0.8022, 0.2636, 0.6178], ["O", "2a", 0.0188, 0.3513, 0.2125], ["O", "2a", 0.1554, 0.1462, 0.4], ["O", "2a", 0.4969, 0.3894, 0.9312], ["O", "2a", 0.5044, 0.1643, 0.1075], ["O", "2a", 0.6671, 0.3365, 0.5187], ["O", "2a", 0.6717, 0.1121, 0.6948], ["H", "2a", 0.047, 0.2472, 0.265], ["H", "2a", 0.1826, 0.2848, 0.3872], ["H", "2a", 0.2171, 0.0623, 0.3723], ["H", "2a", 0.4693, 0.479, 0.4026], ["H", "2a", 0.4818, 0.1509, 0.1863], ["H", "2a", 0.6906, 0.3495, 0.4402], ["H", "2a", 0.7012, 0.0173, 0.2246], ["H", "2a", 0.9467, 0.3939, 0.2439], ["Cl", "2a", 0.2285, 0.3742, 0.9001], ["Cl", "2a", 0.2504, 0.1214, 0.1401], ["Cl", "2a", 0.4473, 0.3474, 0.6778], ["Cl", "2a", 0.4565, 0.1054, 0.3925], ["Cl", "2a", 0.7137, 0.3955, 0.2345], ["Cl", "2a", 0.7218, 0.1557, 0.9483], ["Cl", "2a", 0.9218, 0.3741, 0.4853], ["Cl", "2a", 0.9389, 0.1328, 0.7303]], "relaxed_in": "r²SCAN+U (U = 3 eV on Cu)", "starting_structure": "a measured one from the Crystallography Open Database"}, "ground_state": {"method": "r²SCAN+U", "program": "our DFT code", "energy_above_hull_meV_per_atom": 1, "magnetic_order": "ferrimagnetic"}, "notes_on_the_results": {"notes": ["The highest energy at which K 3p holds most of the states is −11.21 eV, and the next band begins 3.10 eV above that.", "The remaining notes are on the crystal's structure and ground state.", "The crystal's relaxation began in space group P2_1/c with 58 atoms in the primitive cell, and didn't keep that symmetry.", "The electrons with a U may settle in several states, and this is the lowest that a search found in this cell."]}, "run_times": {"this_property": ["Our DFT code, r²SCAN+U single point with density of states (58 atoms, 36 k-points, 225-point k-mesh for the density of states, spin-polarised): 14 min on 16 vCPUs (AMD EPYC)."]}}